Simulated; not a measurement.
{"formula": "Cs2Ac2ZrSe6", "space_group": "C2/m", "property": "point defect", "of": {"defect": "Cs vacancy"}, "method": {"name": "DD-RSH-CAM supercell at one k-point, with the atoms held where r²SCAN+rVV10 left them after a search in PBEsol, and corrected for its size", "program": "VASP 6.6.1, with our DFT code for the band gap and the permittivities, and pydefect 0.10.1 for the correction", "known_error": "This sort of defect wasn't checked systematically, but donors' levels deeper than 0.1 eV were 0.4 eV from measured ones on average, and anion vacancies' 0.2 eV."}, "notes": ["Charges from +1 to −1 were calculated, in a supercell of 55 atoms whose images lie 12.9 Å apart. There, at one mean-value k-point, away from Γ, VASP relaxed six defect structures with PBEsol, and then, with r²SCAN+rVV10, the best at each charge that the defect held. A relaxation stops, often at its first step in the second functional, once it is predicted to gain under 4 meV more in the first or 8 meV in the second, and that gain is counted. One that runs out of steps may have up to 50 meV left. The size correction (after Kumagai and Oba) uses a static permittivity of 6.8 to 16.9 by axis.", "The remaining notes are on the crystal's structure and ground state.", "The gap in r²SCAN+rVV10 is typically 20 to 30% too narrow, by our tests.", "With spin–orbit coupling a gap in r²SCAN+rVV10 is usually too narrow, so it needn't be nearer the real one than the gap without."], "caution": "Some of these results are doubtful; see the notes after them.", "structure": {"cell": {"a": 7.598, "b": 12.943, "c": 8.81, "beta": 107.26}, "sites": [["Cs", "4g", 0, 0.174, 0], ["Ac", "4h", 0, 0.334, 0.5], ["Zr", "2c", 0, 0, 0.5], ["Se", "4i", 0.2288, 0, 0.3124], ["Se", "8j", 0.2149, 0.149, 0.6884]], "relaxed_in": "r²SCAN+rVV10", "starting_structure": "a calculated one from the Alexandria database"}, "values": {"host_band_gap_eV": 3.37, "stable_charges": [1, -1], "further_charges_may_be_stable": true, "transition_levels": [{"charges": "+1/-1", "above_valence_band_eV": 0.91, "below_conduction_band_eV": 2.46}]}, "ground_state": {"method": "r²SCAN+rVV10", "program": "our DFT code", "energy_above_hull_meV_per_atom": 68, "magnetic_order": "none"}, "notes_on_the_results": {"notes": ["VASP then ran DD-RSH-CAM on four of the defect's structures and on the perfect cell, with the atoms held. Those are the states that were stable in r²SCAN or might become so, and the hybrid hasn't tested any other charge. The valence-band top is the perfect cell's highest level, moved by r²SCAN's step from its k-point to the true top, and the gap of 3.4 eV is DD-RSH-CAM's by our DFT code. These values leave out spin–orbit coupling, which narrows the ground state's gap by 0.14 eV. DD-RSH-CAM's share of exact exchange falls from 100% at short range to 20% at long range, which is the inverse of the crystal's electronic permittivity, and is half way between at 0.4 Å. Where a band edge is made of d levels whose shell isn't full, DD-RSH-CAM's gap can be far too wide: by 1 to 3 eV in the monoxides from MnO to NiO (Liu et al., 2020, J. Phys.: Condens. Matter 32, 015502). In our tests it is 0.7 eV too wide in TiO₂, whose shell is empty, and in LiCoO₂, whose cobalt has no moment, it is 6.5 eV where HSE06 gives 4.2.", "As the Fermi level rises through the gap, the defect's charge goes from +1 to −1. (+1/−1) lies 0.91 eV above the valence-band top and 2.46 eV below the conduction-band bottom. It takes more than one electron at once (negative U), and there the charge 0 lies 0.28 eV higher.", "Counting from the valence-band top, the study from r²SCAN+rVV10's energies, in HSE06's gap of 2.7 eV, has (+1/0) unsettled at 0.25 eV; (0/−1) at 0.54 eV. That puts (0/−1) 2.15 eV below HSE06's conduction-band bottom. That study's energy at a charge of 0 isn't plain r²SCAN's, whose self-interaction tends to spread a carrier. The trapped hole's energy is taken from its orbital, as calculated in the same structure without that carrier.", "At a charge of −1, its 6 nearest Se (at first 3.58 to 3.73 Å away) move about 0.05 Å outwards, and its 2 nearest Cs (at first 4.28 Å away) move about 0.35 Å inwards. At a charge of +1, its 6 nearest Se (at first 3.58 to 3.73 Å away) move by up to 0.1 Å outwards and 0.6 Å inwards, and its 2 nearest Cs (at first 4.28 Å away) move about 0.4 Å inwards, and two Se have formed a bond of 2.39 Å.", "With self-interaction taken out, the study in r²SCAN traps a hole 0.54 eV from the valence-band top, at a charge of 0. Methods can differ by half an eV or more on such a carrier, even on one structure.", "The study in r²SCAN has these doubts, which the hybrid hasn't tested. With the Fermi level at the valence-band top, Ac on Cs's site and a distant vacancy of Ac together cost 1.8 eV less, so there this vacancy may turn into such a pair."]}, "run_times": {"this_property": ["Our DFT code, r²SCAN DFPT permittivity and Born charges with their ground state (11 atoms, 45 k-points, 144-point k-mesh for the field's response in a reduced basis): 6.9 min on 16 vCPUs (Intel Xeon).", "Our DFT code, RPA@r²SCAN dielectric matrix at one q-point with its ground state (11 atoms, 1 k-point, 1,726 empty bands, 150 eV screening cutoff): 46 s on 16 vCPUs (Intel Xeon).", "Our DFT code, DD-RSH-CAM single point (11 atoms, 3×3×3 k-mesh): 2.6 min on 16 vCPUs (AMD EPYC).", "Our DFT code, DD-RSH-CAM's screened stand-in single point with band energies (11 atoms, 3×3×3 k-mesh, bands at 2 k-points): 2.5 min on 32 vCPUs (Intel Xeon).", "Our DFT code, r²SCAN single point, 2 runs (11 atoms): 26 s (3×3×3 k-mesh) and 26 s (100 k-points) on 4 vCPUs.", "Our DFT code, r²SCAN single point with band energies (11 atoms, 3×3×3 k-mesh, bands at 77 k-points): 9 s on 16 vCPUs (AMD EPYC).", "Our DFT code, r²SCAN single point with band energies, 2 runs (11 atoms): 16 s (3×3×3 k-mesh, bands at 10 k-points) and 47 s (48 k-points, bands at 4 k-points) on 4 vCPUs.", "Our DFT code, HSE06 single point with band energies (11 atoms, 3×3×3 k-mesh, bands at 3 k-points): 99 s on 32 vCPUs (AMD EPYC).", "Our DFT code, r²SCAN DFPT Γ-point phonons, permittivity and Born charges with their ground state (11 atoms, 45 k-points, 144-point k-mesh for the field's response in a reduced basis): 19 min on 16 vCPUs (Intel Xeon).", "pydefect, finite-size charge corrections, 14 runs: 2 to 3 s each on 4 vCPUs (AMD EPYC), summing to 34 s.", "Its runs, timed or not, include those on the perfect crystal, and the semilocal search for the defect's structures."]}}